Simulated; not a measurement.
{"formula": "LaMgInSe3", "space_group": "Cmcm", "property": "lattice thermal conductivity", "of": {"temperature_K": 300}, "method": {"name": "harmonic phonons by finite displacements in r²SCAN+rVV10", "program": "Our DFT code for the forces and phonopy 4.13 for the interpolation, with our own scripts for the force constants and sums", "known_error": "In our tests of r²SCAN, 11 of 136 crystals with a measured structure had an imaginary mode, and in 7 crystals whose lowest mode was at 20i to 73i cm⁻¹, VASP's lay within 9 cm⁻¹ of it."}, "notes": ["Wavevectors q are in the reciprocal axes of the conventional cell. After ≡ comes the shortest equivalent one.", "The remaining notes are on the crystal's structure and ground state.", "The gap in r²SCAN+rVV10 is typically 20 to 30% too narrow, by our tests."], "caution": "Some of these results are doubtful; see the notes after them.", "structure": {"cell": {"a": 4.379, "b": 13.815, "c": 11.713}, "sites": [["La", "4a", 0, 0, 0], ["Mg", "4c", 0, 0.4617, 0.25], ["In", "4c", 0, 0.751, 0.25], ["Se", "4c", 0, 0.0669, 0.25], ["Se", "8f", 0, 0.3632, 0.068]], "relaxed_in": "r²SCAN+rVV10", "starting_structure": "a calculated one from the Open Quantum Materials Database"}, "values": {"conductivity_W_per_m_K": null}, "ground_state": {"method": "r²SCAN+rVV10", "program": "our DFT code", "energy_above_hull_meV_per_atom": 161, "magnetic_order": "none"}, "notes_on_the_results": {"notes": ["No conductivity was calculated, since the Boltzmann equation needs every phonon to be real.", "There are imaginary modes at 3 of the 6 wavevectors that were calculated. The lowest calculated mode is 23i cm⁻¹ at the zone-boundary point q = (1, 0, 0) ≡ (0, 1, 0). It has 51% of its kinetic energy on In, 27% on Se and 21% on La. In moves furthest. So the crystal would probably distort at 0 K, unless zero-point motion prevents it. Heat can make such a structure stable, which harmonic phonons can't show."]}, "run_times": {"this_property": ["Our DFT code, r²SCAN+rVV10 single point (12 atoms, 96 k-points): 42 s on 4 vCPUs (Intel Xeon).", "Our DFT code, r²SCAN+rVV10 single point, 54 runs: from 10 s (12 atoms, 96 k-points) to 2.0 min (24 atoms, 48 k-points) on 16 vCPUs, summing to 42 min.", "Our DFT code, r²SCAN DFPT permittivity and Born charges with their ground state (12 atoms, 48 k-points, further k-points of its own for the field's response): 43 s on 16 vCPUs (Intel Xeon).", "phonopy, phonon spectrum and thermal properties from given force constants (12 atoms): 3 s on 4 vCPUs (AMD EPYC).", "phonopy, phonon density of states from given force constants (12 atoms): 2 s on 4 vCPUs (AMD EPYC).", "Together these used 11 vCPU-hours."]}}